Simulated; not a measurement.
{"series": "Al0.67Sc0.33N with 2 X on cation sites and 2 Ti on cation sites, in a cell of 48 formula units, stress-free", "what_changes": "the element X", "about": "These values are gathered from the members' own records, and the series may have further members that aren't given here. A pair of members is compared in the methods that have both. The methods disagree on it if two put it in opposite orders, each by more than any stated margin, and it's otherwise too close to tell if one is within that margin. Signs are counted likewise. A percentage is null where the mean size is within the margin. Agreement between methods doesn't show that they're right.", "quantities": [{"quantity": "the rock salt phase's energy over the wurtzite phase's, in meV per formula unit", "methods_and_checks": ["DFT, from structures that the learned potential PET-MAD proposed. Each semilocal functional has its own relaxations, and any other method is a single point on those of r²SCAN+rVV10. Rock salt's cations are always quasi-random. The nearest checks against measurements follow, for r²SCAN+rVV10. The dopant's share past which rock salt is lower than wurtzite, against where it first appears in films: 33% off on 4 values (mark 25%). This missed our marks. It's 49% against 35 to 40% in AlScN, 37% against 58% in ZnMgO, and 19% against 30% in AlCrN."], "members": [{"member": "Mg", "r²SCAN+rVV10": 59.4, "r²SCAN": 105.3, "PBEsol": -7.7, "LDA": -33.3, "HSE06": 71.0}, {"member": "Ca", "r²SCAN+rVV10": 84.9, "r²SCAN": 130.7, "PBEsol": 17.5, "LDA": -7.6, "HSE06": 99.1}, {"member": "Zn", "r²SCAN+rVV10": 88.0, "r²SCAN": 134.6, "PBEsol": 21.1, "LDA": -2.8, "HSE06": 100.2}], "agreement": {"margin": 2.0, "all methods": {"on_each_member's_sign": {"agree": 0, "disagree": 3}, "on_each_pair's_order": {"agree": 2, "disagree": 0, "too_close_to_tell": 1}}, "r²SCAN against r²SCAN+rVV10": {"on_each_member's_sign": {"agree": 3, "disagree": 0}, "on_each_pair's_order": {"agree": 3, "disagree": 0}, "mean_difference": 46.1, "mean_absolute_difference_as_percent_of_the_mean_size": 59.5, "mean_absolute_difference_in_changes_between_members_as_percent_of_their_mean_size": 2.8}, "PBEsol against r²SCAN+rVV10": {"on_each_member's_sign": {"agree": 2, "disagree": 1}, "on_each_pair's_order": {"agree": 3, "disagree": 0}, "mean_difference": -67.1, "mean_absolute_difference_as_percent_of_the_mean_size": 86.7, "mean_absolute_difference_in_changes_between_members_as_percent_of_their_mean_size": 1.7}, "LDA against r²SCAN+rVV10": {"on_each_member's_sign": {"agree": 0, "disagree": 3}, "on_each_pair's_order": {"agree": 3, "disagree": 0}, "mean_difference": -92.0, "mean_absolute_difference_as_percent_of_the_mean_size": 118.8, "mean_absolute_difference_in_changes_between_members_as_percent_of_their_mean_size": 6.6}, "HSE06 against r²SCAN+rVV10": {"on_each_member's_sign": {"agree": 3, "disagree": 0}, "on_each_pair's_order": {"agree": 2, "disagree": 0, "too_close_to_tell": 1}, "mean_difference": 12.7, "mean_absolute_difference_as_percent_of_the_mean_size": 16.4, "mean_absolute_difference_in_changes_between_members_as_percent_of_their_mean_size": 9.1}}}, {"quantity": "the wurtzite phase's gap, in eV", "methods_and_checks": ["DFT, from structures that the learned potential PET-MAD proposed. Each semilocal functional has its own relaxations, and any other method is a single point on those of r²SCAN+rVV10. The gap counts a defect's level. The nearest checks against measurements follow. The HSE06 gap, against AlScN, AlBN, AlYN and ZnMgO films: 12% off on 13 values (mark 10%); the changes are 39% off; 7 of 8 go the right way. This missed our marks."], "members": [{"member": "Mg", "r²SCAN+rVV10": 2.92, "r²SCAN": 2.93, "PBEsol": 2.57, "LDA": 2.54, "HSE06": 3.8}, {"member": "Ca", "r²SCAN+rVV10": 2.8, "r²SCAN": 2.8, "PBEsol": 2.49, "LDA": 2.48, "HSE06": 3.71}, {"member": "Zn", "r²SCAN+rVV10": 2.71, "r²SCAN": 2.72, "PBEsol": 2.41, "LDA": 2.38, "HSE06": 3.6}], "agreement": {"margin": 0.03, "all methods": {"on_each_member's_sign": {"agree": 3, "disagree": 0}, "on_each_pair's_order": {"agree": 3, "disagree": 0}}, "r²SCAN against r²SCAN+rVV10": {"on_each_member's_sign": {"agree": 3, "disagree": 0}, "on_each_pair's_order": {"agree": 3, "disagree": 0}, "mean_difference": 0.00667, "mean_absolute_difference_as_percent_of_the_mean_size": 0.2, "mean_absolute_difference_in_changes_between_members_as_percent_of_their_mean_size": 4.8}, "PBEsol against r²SCAN+rVV10": {"on_each_member's_sign": {"agree": 3, "disagree": 0}, "on_each_pair's_order": {"agree": 3, "disagree": 0}, "mean_difference": -0.32, "mean_absolute_difference_as_percent_of_the_mean_size": 11.4, "mean_absolute_difference_in_changes_between_members_as_percent_of_their_mean_size": 23.8}, "LDA against r²SCAN+rVV10": {"on_each_member's_sign": {"agree": 3, "disagree": 0}, "on_each_pair's_order": {"agree": 3, "disagree": 0}, "mean_difference": -0.343, "mean_absolute_difference_as_percent_of_the_mean_size": 12.2, "mean_absolute_difference_in_changes_between_members_as_percent_of_their_mean_size": 28.6}, "HSE06 against r²SCAN+rVV10": {"on_each_member's_sign": {"agree": 3, "disagree": 0}, "on_each_pair's_order": {"agree": 3, "disagree": 0}, "mean_difference": 0.893, "mean_absolute_difference_as_percent_of_the_mean_size": 31.8, "mean_absolute_difference_in_changes_between_members_as_percent_of_their_mean_size": 14.3}}}, {"quantity": "the barrier to uniform reversal by the layered hexagonal structure, in meV per formula unit", "methods_and_checks": ["DFT, from structures that the learned potential PET-MAD proposed. Each semilocal functional has its own relaxations, and any other method is a single point on those of r²SCAN+rVV10. A barrier is its top over the starting state, so it leaves out the larger climb from any lower structure on the way. Barriers have no measured values. The nearest checks against measurements follow, for r²SCAN+rVV10. The steepest slope of a uniform reversal's energy against its polarisation, in stress-free cells, against alloy films' coercive fields: 4.0 times as large on 9 values (mark 50%). This missed our marks. In clamped AlScN it's 6 times. Films switch by nuclei and moving walls. That slope's relative changes, against those of coercive fields: the changes are 39% off; 12 of 14 go the right way. This met our marks."], "members": [{"member": "Mg", "r²SCAN+rVV10": 53.2, "r²SCAN": 61.9, "PBEsol": 30.7, "LDA": 23.6, "HSE06": 52.8}, {"member": "Ca", "note": "Its own record lists a doubt. The free path reaches the same state as the route by the layered hexagonal structure over a lower top whose rows are also in step, so that band's barrier may be only an upper bound. The rest of the free path needn't be uniform, though.", "r²SCAN": 75.7, "PBEsol": 43.9, "LDA": 37.2, "HSE06": 67.3}, {"member": "Zn", "note": "Its own record lists a doubt. The free path reaches the same state as the route by the layered hexagonal structure over a lower top whose rows are also in step, so that band's barrier may be only an upper bound. The rest of the free path needn't be uniform, though.", "r²SCAN": 68.4, "PBEsol": 34.7, "LDA": 27.3, "HSE06": 58.8}]}, {"quantity": "the barrier on the lowest free path found, in meV per formula unit", "methods_and_checks": ["DFT, from structures that the learned potential PET-MAD proposed. Each semilocal functional has its own relaxations, and any other method is a single point on those of r²SCAN+rVV10. A barrier is its top over the starting state, so it leaves out the larger climb from any lower structure on the way. On a free path the rows of atoms needn't reverse in step, so its barrier depends on the cell's size. The main method is r²SCAN+rVV10. The other methods have only the saddle that is highest in the main one. Barriers have no measured values. The nearest checks against measurements follow, for r²SCAN+rVV10. The steepest slope of a uniform reversal's energy against its polarisation, in stress-free cells, against alloy films' coercive fields: 4.0 times as large on 9 values (mark 50%). This missed our marks. In clamped AlScN it's 6 times. Films switch by nuclei and moving walls. That slope's relative changes, against those of coercive fields: the changes are 39% off; 12 of 14 go the right way. This met our marks."], "members": [{"member": "Mg", "note": "Its own record lists a doubt. In r²SCAN no saddle was found near the free path's top, so it has no value there.", "r²SCAN+rVV10": 41.5, "PBEsol": 21.6, "LDA": 15.4, "HSE06": 41.4}, {"member": "Ca", "note": "Its rows are in step at its top. Its own record lists a doubt. In PBEsol and LDA no saddle was found near the free path's top, so it has no value there.", "r²SCAN+rVV10": 54.2, "r²SCAN": 64.6, "HSE06": 54.3}, {"member": "Zn", "note": "Its rows are in step at its top. Its own record lists a doubt. In PBEsol and LDA no saddle was found near the free path's top, so it has no value there.", "r²SCAN+rVV10": 51.0, "r²SCAN": 61.7, "HSE06": 50.4}], "agreement": {"margin": 2.0, "all methods": {"on_each_member's_sign": {"agree": 3, "disagree": 0}, "on_each_pair's_order": {"agree": 3, "disagree": 0}}, "HSE06 against r²SCAN+rVV10": {"on_each_member's_sign": {"agree": 3, "disagree": 0}, "on_each_pair's_order": {"agree": 3, "disagree": 0}, "mean_difference": -0.2, "mean_absolute_difference_as_percent_of_the_mean_size": 0.5, "mean_absolute_difference_in_changes_between_members_as_percent_of_their_mean_size": 5.5}, "r²SCAN against r²SCAN+rVV10": {"on_each_member's_sign": {"agree": 2, "disagree": 0}, "on_each_pair's_order": {"agree": 1, "disagree": 0}, "mean_difference": 10.5, "mean_absolute_difference_as_percent_of_the_mean_size": 20.1, "mean_absolute_difference_in_changes_between_members_as_percent_of_their_mean_size": 9.4}}}, {"quantity": "the polarisation that reverses by the layered hexagonal structure, in μC/cm²", "methods_and_checks": ["DFT, from structures that the learned potential PET-MAD proposed. Each semilocal functional has its own relaxations, and any other method is a single point on those of r²SCAN+rVV10. The nearest checks against measurements follow, for r²SCAN+rVV10. The polarisation, against the remanent one of AlScN, AlBN, AlYN, AlGdN, GaScN and ZnMgO films: 7% off on 15 values (mark 10%); the changes are 37% off; 6 of 6 go the right way. This met our marks."], "members": [{"member": "Mg", "r²SCAN+rVV10": 106.8, "r²SCAN": 108.1, "PBEsol": 103.8, "LDA": 102.6}, {"member": "Ca", "r²SCAN+rVV10": 106.2, "r²SCAN": 107.3, "PBEsol": 103.6, "LDA": 103.0}, {"member": "Zn", "r²SCAN+rVV10": 108.1, "r²SCAN": 109.3, "PBEsol": 105.5, "LDA": 104.6}], "agreement": {"margin": 0.3, "all methods": {"on_each_member's_sign": {"agree": 3, "disagree": 0}, "on_each_pair's_order": {"agree": 2, "disagree": 1}}, "r²SCAN against r²SCAN+rVV10": {"on_each_member's_sign": {"agree": 3, "disagree": 0}, "on_each_pair's_order": {"agree": 3, "disagree": 0}, "mean_difference": 1.2, "mean_absolute_difference_as_percent_of_the_mean_size": 1.1, "mean_absolute_difference_in_changes_between_members_as_percent_of_their_mean_size": 10.5}, "PBEsol against r²SCAN+rVV10": {"on_each_member's_sign": {"agree": 3, "disagree": 0}, "on_each_pair's_order": {"agree": 2, "disagree": 0, "too_close_to_tell": 1}, "mean_difference": -2.73, "mean_absolute_difference_as_percent_of_the_mean_size": 2.6, "mean_absolute_difference_in_changes_between_members_as_percent_of_their_mean_size": 21.1}, "LDA against r²SCAN+rVV10": {"on_each_member's_sign": {"agree": 3, "disagree": 0}, "on_each_pair's_order": {"agree": 2, "disagree": 1}, "mean_difference": -3.63, "mean_absolute_difference_as_percent_of_the_mean_size": 3.4, "mean_absolute_difference_in_changes_between_members_as_percent_of_their_mean_size": 52.6}}}]}